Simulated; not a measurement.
{"formula": "KAs4O6Br", "space_group": "P6/mmm", "property": "core-level shift in X-ray photoemission", "of": {"line": "O 1s", "reference": "IrO₂, in space group 136"}, "method": {"name": "r²SCAN without spin–orbit coupling, with a core electron taken out of one atom in a supercell of 36 atoms, and the valence electrons relaxed (ΔSCF). Our own script subtracts the reference crystal's result", "program": "VASP 6.6.1, with our DFT code and pydefect 0.10.1 for a charged supercell's images", "known_error": "In our tests on 16 lines of oxides with a gap, 11 shifts were 0.4 to 1.5 eV above the measured ones, by 1.1 on average, and the others, which were Ti's and those of the narrow-gap Bi₂O₂Se, were up to 0.8 below them."}, "notes": ["The hole leaves the supercell charged. The screening part includes a correction of +0.64 eV for its periodic images, with the electrons' permittivity of 2.9 to 4.2 that our DFT code gives in r²SCAN.", "Counted from the valence band's top, as the known error's measurements of such crystals are too, a shift tells as much of that top as of the atom's charge. Counted from the Fermi level, as most spectra are, the line would lie higher by up to that top's real distance from the conduction band. The top is r²SCAN's, whose error differs between kinds of state, so a small shift between two crystals with unlike tops may be the functional's.", "A positive shift is a higher binding energy than the reference's. The initial-state part is from the level's depth in the ground state, and the screening part is positive where the hole is screened less well than in the reference. Satellites, vibrations and surfaces are left out.", "The level's depth is from the crystal's own cell, and the screening part from two runs of the supercell with the same settings, with the hole and without. There the hole's atom is a species of its own, and the others may have softer PAW files.", "The reference was calculated at its measured structure.", "The remaining notes are on the crystal's structure and ground state.", "The gap in r²SCAN+rVV10 is typically 20 to 30% too narrow, by our tests."], "structure": {"cell": {"a": 5.252, "c": 8.805}, "sites": [["K", "1a", 0, 0, 0], ["As", "4h", "1/3", "2/3", 0.2908], ["O", "6i", 0.5, 0, 0.1799], ["Br", "1b", 0, 0, 0.5]], "relaxed_in": "r²SCAN+rVV10", "starting_structure": "a measured one from the Crystallography Open Database"}, "values": {"binding_energy_from_the_valence_band_top_eV": 530.01, "binding_energy_shift_eV": 0.01, "initial_state_part_eV": -1.62, "screening_part_eV": 1.62, "counted_from": "the valence band's top", "reference_counted_from": "the Fermi level"}, "ground_state": {"method": "r²SCAN+rVV10", "program": "our DFT code", "energy_above_hull_meV_per_atom": 0, "magnetic_order": "none"}, "run_times": {"this_property": ["Our DFT code, r²SCAN DFPT permittivity and Born charges with their ground state (12 atoms, 75 k-points, further k-points of its own for the field's response): 12 s on 16 vCPUs (AMD EPYC).", "pydefect, image-charge correction: 3 s on 4 vCPUs (AMD EPYC).", "Its runs, timed or not, include those on its reference."]}}